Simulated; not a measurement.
{"formula": "Sr2CaBi2", "space_group": "Ibam", "property": "refractive index and optical absorption", "method": {"name": "r²SCAN+rVV10 by independent particles, moved to HSE06's gap, without excitons, local fields, phonons or spin–orbit coupling", "program": "dft", "known_error": "In our test on PbTe, whose gap spin–orbit coupling nearly closes, this method falsely made it a solar cell of 28% efficiency."}, "notes": ["If p, d or f levels of Bi form a band edge, spin–orbit coupling mixes them, which can shrink the spread between polarisations.", "The onsets share the error of HSE06's gap. In our tests on 56 compounds of Tl, Pb or Bi, HSE06 without spin–orbit coupling missed the measured gap by 0.5 eV on average, and was usually too wide.", "The remaining notes are on the crystal's structure and ground state.", "Without spin–orbit coupling, the gap in r²SCAN+rVV10 of a compound of Pb, Bi or Po can be far wider than the real one, as it is in PbTe and Bi₂Te₃.", "With spin–orbit coupling a gap in r²SCAN+rVV10 is usually too narrow, so it needn't be nearer the real one than the gap without."], "caution": "Some of these results are doubtful; see the notes after them.", "structure": {"cell": {"a": 8.471, "b": 13.205, "c": 7.052}, "sites": [["Sr", "8j", 0.1462, 0.356, 0], ["Ca", "4a", 0, 0, 0.25], ["Bi", "8j", 0.2477, 0.6131, 0]], "relaxed_in": "r²SCAN+rVV10", "starting_structure": "a calculated one from the Alexandria database"}, "values": {"refractive_index_at_long_wavelengths": 3.05, "electronic_permittivity": 9.27, "refractive_index_at_589_nm": 3.82, "refractive_index_at_589_nm_by_polarisation": {"along a": 4.35, "along b": 3.56, "along c": 3.52}, "birefringence_at_long_wavelengths": 0.132, "birefringence_at_589_nm": 0.827, "abbe_number": null, "onset_of_direct_absorption_at_1_per_μm_eV": 1.39, "onset_above_band_gap_eV": 0.34, "onset_of_direct_absorption_at_10_per_μm_eV": 1.78, "direct_absorption_at_589_nm_per_μm": 20, "efficiency_of_an_ideal_solar_cell_0.5_μm_thick_by_direct_absorption_percent": 25.5}, "ground_state": {"method": "r²SCAN+rVV10", "program": "dft", "energy_above_hull_meV_per_atom": 57, "magnetic_order": "none"}, "notes_on_the_results": {"notes": ["Spin–orbit coupling takes much of HSE06's gap, so this spectrum, which lacks it, may be far from the real one.", "The least direct gap is 1.13 eV, as in HSE06. The band gap in HSE06 is 1.04 eV, and without phonons nothing is absorbed between the two.", "The transition across r²SCAN+rVV10's least direct gap, at Γ, is allowed: its Kane energy 2|p|²/m is 2.95 eV, as a mean over polarisations (0.00 along a, 0.00 along b and 8.9 along c).", "Some polarisation reaches 1 per μm at 1.16 eV, and at 1.71 eV all of them do, a spread of 0.55 eV. By axis, it is first reached at 1.71 eV along a, 1.43 eV along b and 1.16 eV along c.", "Up to 8 eV, the mean ε₂, smoothed by 0.1 eV, has peaks of 14 at 2.7 eV and 10 at 3.5 eV.", "Light of 589 nm lies above the direct gap, so the index there is the real part of a complex one, which we haven't tested and which can change fast with the wavelength. The mean index doesn't rise from 656 nm to 486, where it is 3.85 and 3.80, so it has no Abbe number.", "Sunlight (AM1.5G) offers 45.9 mA/cm² above the band gap of 1.04 eV, of which a film 500 nm thick on a mirror, with no reflection at its front, absorbs 37.0 by direct transitions. With only the radiative loss of a perfect absorber with that gap, a film's efficiency would be 25.5%.", "Spin–orbit coupling, which is left out, narrows the least direct gap by 0.33 eV, and may move the onsets by as much. A solar cell's efficiency could be far from this one."]}, "run_times": {"this_property": ["HSE06 single point with band energies (10 atoms, 48 k-points, bands at 5 k-points): 23 s on 16 vCPUs (AMD EPYC).", "r²SCAN+rVV10 single point with independent-particle optics (10 atoms, 48 k-points, 157 bands, k·p interpolation between the k-points): 74 s on 4 vCPUs (Intel Xeon).", "r²SCAN+rVV10 single point with independent-particle optics (10 atoms, 48 k-points, 1 k-point for the optics, 48 empty bands): 35 s on 4 vCPUs (Intel Xeon).", "Together these used 13 vCPU-minutes."]}}